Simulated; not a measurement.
{"material": "rutile TiO₂ with 1 Mg for Ti and 1 interstitial Mg in 16 formula units, in the lowest arrangement found, stress-free", "wanted": "its permittivity, soft modes and gap, as a capacitor's dielectric", "series": ["rutile TiO₂ with 1 Mg for Ti in 16 formula units, made neutral, in the lowest arrangement found, stress-free: what makes it neutral changes", "rutile TiO₂ with n times 1 Mg for Ti and 1 interstitial Mg, in the lowest arrangement found, stress-free: the share changes", "rutile TiO₂ with 1 M for Ti and 1 interstitial M in 16 formula units, in the lowest arrangement found, stress-free: M changes"], "method": "Plane-wave PAW DFT in VASP 6.6.1 (a patched build, r10), at 0 K and without spin, in a neutral periodic cell, Ti₁₅Mg₂O₃₂. It has a cutoff of 600 eV, mostly the GW potentials, a correction for Pulay stress, and 8 k-points, moved a quarter of a step off Γ. The learned potential PET-MAD relaxed all 5 distinct arrangements of the added and missing atoms. It then searched for distortions from 184 shaken starts, and PBEsol relaxed its lowest 3 minima and went on from the lowest. The arrangements had two searches, of which the second and longer favoured symmetric ones, and replaced the first only if PBEsol put it 3 meV per formula unit lower. Each functional relaxed the atoms and the lattice itself, and went on downhill wherever a vibration at Γ was unstable, alone or with a strain, whose stiffness was taken from the learned potential. So only distortions with this cell's period were tried. Force constants are by central differences: along all 144 directions in PBEsol, and along the soft and polar ones (17 in r²SCAN+rVV10 and 21 in the LDA) in the others, with PBEsol's between the rest. Optical permittivities and Born charges are by perturbation theory, which VASP doesn't have for meta-GGAs. So each permittivity that is labelled r²SCAN+rVV10 has that functional's structure and forces, but PBEsol's optical part and Born charges on that structure. For fields of 1 MV/cm, the atoms are relaxed at fixed strain under the field's forces on their zero-field Born charges, with the symmetry that the field leaves. Gaps are on a finer mesh through Γ. A hybrid's is for the r²SCAN+rVV10 structure, as PBEsol's gap there plus the hybrid's change from it on a coarse mesh. The dielectric-dependent hybrid is PBE0 with its share of exact exchange set to 1 over PBEsol's mean optical permittivity there.", "definitions": "Permittivities are relative and at fixed strain, for one domain with classical ions at 0 K, and have no part from moving walls, hopping defects or carriers. a, b and c are the conventional axes of the ideal rutile structure, as this cell deforms them. Where it shears them, values along a, b and c are along the three perpendicular directions that lie nearest to them. A mean is a third of the trace. A numerical range is for every force constant being 0.1 eV/Å² stiffer or softer, and a permittivity is given as over a value where a direction that carries a dipole is too flat to resolve. The permittivity between two fields is the change in electric displacement over the change in field, each applied to the relaxed cell. An axis's soft mode is the lowest transverse vibration that gives at least a tenth of the ions' permittivity along it, or else the one that gives most. Where several give about a tenth, a slight change in the forces can change which that is. A negative frequency is an imaginary one. A polar distortion is one that allows a polarisation which the ions on their ideal sites wouldn't, and may be only a dopant's off-centring. Shifts are from the nearest ideal sites, less the anions' mean shift. Their polarisation has no part from the electrons, and includes that of the atoms that move around a dopant or vacancy, which isn't ferroelectricity. Space groups hold within 0.012 Å, and coordinations are Hoppe's effective ones. A cell's framework is the bonds of the cations on Ti's sites, up to 1.3 times each one's mean length. The cell counts as its phase while it keeps most of the ideal framework's bonds, gains few others, and keeps roughly its shape, so it may be tilted, distorted, or rebuilt around a dopant.", "known_errors": ["Against measurements, where the first method is judged by marks that were set beforehand. In these checks alone, a cell with any polar distortion counts as having a 1/ε of 0, since none of the measured crystals is ferroelectric.", "1/ε of rutile, anatase, SnO₂ and GeO₂ at room temperature, in r²SCAN+rVV10, PBEsol and the LDA: 7 values are off by a mean 27%, 31% and 21%, or with signs −23%, −31% and −19% (mark 20%). That misses.", "1/ε of rutile, titanates and BaZrO₃ under 50 K, in r²SCAN+rVV10, PBEsol and the LDA: 6 values are off by a mean 32%, 49% and 31%, or with signs −27%, −49% and −2.7% (mark 20%). That misses.", "1/ε between undoped oxides or their axes, in r²SCAN+rVV10, PBEsol and the LDA: 20 changes are off by 23%, 24% and 26% of their mean size (mark 50%); the sign is right in 20, 20 and 20 of 20 (mark 80%). That passes. Scored again afterwards, with each polar cell's own permittivity: 20 changes are off by 24%, 26% and 26% of their mean size; the sign is right in 20, 19 and 20 of 20.", "1/ε with doping or alloying, in rutile, perovskites and MgO, where Al in rutile has only a sign, in r²SCAN+rVV10, PBEsol and the LDA: 7 changes are off by 132%, 122% and 136% of their mean size (mark 50%); the sign is right in 8, 5 and 7 of 10 (mark 80%). That misses. Scored again afterwards, with each polar cell's own permittivity: 7 changes are off by 62%, 72% and 63% of their mean size; the sign is right in 8, 6 and 7 of 10.", "SrTiO₃'s permittivity between ±1 MV/cm at room temperature, from a fit that is probably extrapolated, and which of two directions in rutile a field lowers more, in r²SCAN+rVV10, PBEsol and the LDA: 1 value is off by 39%, 54% and 17%, or with signs 39%, 54% and 17% (mark 30%); the sign is right in 1, 1 and 1 of 1 (mark 100%). That misses.", "Undoped oxides' soft modes at room temperature, in r²SCAN+rVV10, PBEsol and the LDA: 11 values are off by a mean 17%, 27% and 15%, or with signs −14%, −27% and −9% (mark 15%). That misses.", "Undoped oxides' lattice constants at room temperature, in r²SCAN+rVV10, PBEsol and the LDA: 12 values are off by a mean 0.2%, 0.3% and 1.2%, or with signs −0.2%, −0.3% and −1.2% (mark 0.5%). That passes.", "Undoped oxides' optical permittivity, which for the first method is PBEsol's on its structure, in r²SCAN+rVV10, PBEsol and the LDA: 7 values are off by a mean 15%, 16% and 15%, or with signs 15%, 16% and 15% (mark 10%). That misses.", "Undoped oxides' gaps, mostly optical ones, in HSE06, the dielectric-dependent hybrid, r²SCAN+rVV10, PBEsol and the LDA: 18 values are off by a mean 8%, 6%, 29%, 42% and 40%, or with signs −2.6%, 3.0%, −29%, −42% and −40% (mark 10%); 11 changes are off by 38%, 20%, 38%, 48% and 43% of their mean size (mark 50%); the sign is right in 10, 11, 10, 9 and 10 of 11 (mark 80%). That passes.", "Undoped rutile TiO₂ is much too soft here. Its permittivity in r²SCAN+rVV10 is about 270 along a and 440 along c, against a measured 90 and 167 at room temperature, and 115 and 251 at 4 K (Samara and Peercy). So it probably turns polar too readily with strain or dopants. In PBEsol even the stress-free crystal distorts, by its vibration at (½, ½, ¼), which the real one doesn't.", "A ferroelectric cell's permittivity is that of one frozen domain. So a dopant or strain that makes it more polar can lower it here, and yet raise it at room temperature, by bringing the Curie point nearer. No such permittivity has a check against measurements.", "A finer k-mesh moved a soft mode's force constant by up to 0.1 eV/Å² in rutile, anatase and SrTiO₃, which is about 3% of a permittivity of 100, and 30% of one of 1,000. Equivalent axes can differ by as much. Four cases were repeated whole on finer meshes, which moved their gaps by under 1%.", "In the first 63 repeats in Quantum ESPRESSO, with other potentials, PBEsol's 1/ε differed by a median 3%. Soft crystals differed more: KTaO₃'s permittivity was about 330 here and 2,500 there, and BaO's 109 and 75.", "A doped cell is one arrangement, and not an average over them. So the arrangement, and the cell's shape, can decide the sign of a change, and of a trend with the share.", "The learned potential slightly favours polar forms. Of the first 135 cells that were searched again from another seed, two ended lower, by 1 and 4 meV per formula unit. "], "static_permittivity_along_a_b_c": {"r²SCAN+rVV10": [63.4, 60.9, 83.5], "PBEsol": [66.7, 65.2, 89.6], "LDA": [62.5, 60.7, 85.9]}, "mean_static_permittivity": {"r²SCAN+rVV10": 69.3, "PBEsol": 73.8, "LDA": 69.7}, "principal_static_permittivities": {"r²SCAN+rVV10": [49.4, 74.9, 83.5], "PBEsol": [53.0, 78.9, 89.6], "LDA": [50.2, 73.0, 85.9]}, "optical_permittivity_along_a_b_c": {"PBEsol on the r²SCAN+rVV10 structure": [6.2, 6.19, 7.55], "PBEsol": [6.09, 6.06, 7.46], "LDA": [6.32, 6.32, 7.66]}, "along c (the most polarisable axis in PBEsol)": {"static_permittivity's_numerical_range": {"r²SCAN+rVV10": [81.7, 85.5], "PBEsol": [87.3, 92.1], "LDA": [84.0, 88.0]}, "permittivity_between_fields_of_±1_MV_per_cm": {"r²SCAN+rVV10": 83.2, "PBEsol": 89.3, "LDA": 85.3}, "polarisation_gained_in_each_field_uC_per_cm2": {"r²SCAN+rVV10": [7.28, 7.28], "PBEsol": [7.82, 7.82], "LDA": [7.47, 7.47]}, "energy_stored_in_each_field_J_per_cm3": {"r²SCAN+rVV10": [3.64, 3.64], "PBEsol": [3.9, 3.9], "LDA": [3.73, 3.73]}}, "soft_mode_along_a_b_c_per_cm": {"r²SCAN+rVV10": [138, 89, 187], "PBEsol": [124, 84, 179], "LDA": [136, 87, 223]}, "its_share_of_the_ions'_permittivity": {"r²SCAN+rVV10": [0.24, 0.16, 0.14], "PBEsol": [0.12, 0.2, 0.1], "LDA": [0.22, 0.12, 0.3]}, "the_cell's_lowest_and_highest_optical_vibration_per_cm": {"PBEsol": [84, 851]}, "gap_eV": {"r²SCAN+rVV10": 2.44, "PBEsol": 2.12, "LDA": 2.05, "HSE06": 3.64, "dielectric-dependent hybrid": 3.45}, "dielectric-dependent_hybrid's_share_of_exact_exchange": 0.15, "space_group": {"r²SCAN+rVV10": "Cm, whose arrangement is itself polar", "PBEsol": "Cm, whose arrangement is itself polar", "LDA": "Cm, whose arrangement is itself polar"}, "a_b_c_A": {"r²SCAN+rVV10": [4.615, 4.711, 2.944], "PBEsol": [4.636, 4.73, 2.933], "LDA": [4.571, 4.667, 2.916]}, "angles_deg": {"r²SCAN+rVV10": [90.0, 90.0, 91.1], "PBEsol": [90.0, 90.0, 91.5], "LDA": [90.0, 90.0, 90.9]}, "volume_per_formula_unit_A3": {"r²SCAN+rVV10": 31.99, "PBEsol": 32.15, "LDA": 31.1}, "mean_polar_shift_of_Ti_along_a_b_c_A": {"r²SCAN+rVV10": [0.003, -0.014, 0.0], "PBEsol": [0.005, -0.02, 0.0], "LDA": [0.0, -0.01, 0.0]}, "polarisation_of_the_ions'_shifts_by_formal_charges_uC_per_cm2": {"r²SCAN+rVV10": 2.3, "PBEsol": 3.3, "LDA": 1.7}, "what_explains_them_in_r²SCAN+rVV10": {"by_element": {"Ti": {"mean_bond_A": 1.934, "shortest_bond_A": 1.752, "coordination": 5.4, "largest_shift_A": 0.4, "mean_PBEsol_born_charge_along_a_b_c_e": [5.37, 5.44, 6.93]}, "Mg": {"mean_bond_A": 2.018, "shortest_bond_A": 1.914, "coordination": 5.9, "largest_shift_A": 0.06, "mean_PBEsol_born_charge_along_a_b_c_e": [2.57, 2.22, 2.39]}, "O": {"largest_shift_A": 0.21, "mean_PBEsol_born_charge_along_a_b_c_e": [-2.68, -2.69, -3.4]}}, "framework's_bonds": {"ideal": 96, "lost": 0, "new": 0}, "valence_edge": {"over_the_mean_potential_at_the_oxygen_cores_eV": 122.59, "elements'_shares": {"O": 0.98}}, "conduction_edge": {"over_the_mean_potential_at_the_oxygen_cores_eV": 125.03, "elements'_shares": {"Ti": 0.94, "O": 0.06}}}, "changes": {"from": "rutile TiO₂, stress-free", "1000 over the mean static permittivity": {"r²SCAN+rVV10": 11.3, "PBEsol": 11.4, "LDA": 10.2, "methods_agree_on_the_sign": "yes"}, "the permittivity between fields of ±1 MV/cm along the most polarisable axis": {"r²SCAN+rVV10": -220.8, "PBEsol": -325.7, "LDA": -186.7, "methods_agree_on_the_sign": "yes"}, "the gap, in eV": {"r²SCAN+rVV10": 0.23, "PBEsol": 0.25, "LDA": 0.21, "HSE06": 0.24, "dielectric-dependent hybrid": 0.45, "methods_agree_on_the_sign": "yes"}}, "r²SCAN+rVV10_structure": {"cell_A": [[4.569, 4.665, 5.887], [4.569, 4.665, -5.887], [-4.66, 4.757, -5.887]], "fractional_positions": {"Ti": "0.1342 0.3810 0.0070; 0.9886 0.0412 0.9474; 0.3880 0.1272 0.0070; 0.1531 0.8584 0.5472; 0.0053 0.4592 0.5461; 0.4057 0.6059 0.5472; 0.2325 0.2667 0.4809; 0.6037 0.3835 0.4792; 0.4954 0.0040 0.4914; 0.8627 0.1246 0.4792; 0.2514 0.7482 0.0191; 0.5990 0.8845 0.9636; 0.8480 0.6354 0.9636; 0.7673 0.2323 0.0191; 0.7476 0.7516 0.4809", "Mg": "0.5040 0.4953 0.0086; 0.0029 0.7518 0.2510", "O": "0.0925 0.1072 0.4874; 0.2258 0.2639 0.7006; 0.4624 0.0286 0.6867; 0.0344 0.4871 0.3171; 0.0910 0.6013 0.9944; 0.2811 0.2280 0.3037; 0.1517 0.1574 0.9943; 0.3416 0.3469 0.9946; 0.5957 0.0965 0.9944; 0.0334 0.9762 0.7969; 0.2786 0.7342 0.8101; 0.1723 0.6408 0.5315; 0.3510 0.8503 0.5007; 0.5443 0.4685 0.8101; 0.1958 0.7835 0.1817; 0.4030 0.4020 0.5080; 0.5946 0.6051 0.4874; 0.7731 0.2365 0.7969; 0.4632 0.5258 0.2041; 0.6522 0.1490 0.5032; 0.8455 0.3434 0.5021; 0.7299 0.2591 0.2041; 0.9652 0.0141 0.1817; 0.7153 0.7757 0.6867; 0.9645 0.5252 0.7006; 0.5318 0.9774 0.3037; 0.4083 0.8962 0.0138; 0.8042 0.7173 0.3171; 0.6571 0.6530 0.0040; 0.8311 0.8594 0.9717; 0.9100 0.3945 0.0138; 0.9100 0.8951 0.5080"}}, "run_times": ["a search with the learned potential PET-MAD, 2 runs (49 atoms): 262 to 343 s each on 16 vCPUs (AMD EPYC).", "a search with the learned potential PET-MAD, 2 runs (49 atoms): 308 to 379 s each on 32 vCPUs (AMD EPYC).", "PBEsol relaxation in VASP, 12 runs (49 atoms): 175 to 1,232 s each on 32 vCPUs (AMD EPYC, Intel Xeon).", "PBEsol forces on displaced atoms in VASP, 18 runs (49 atoms): 924 to 2,372 s each on 32 vCPUs (AMD EPYC, Intel Xeon).", "r²SCAN+rVV10 relaxation in VASP, 3 runs (49 atoms): 1,399 to 2,139 s each on 32 vCPUs (AMD EPYC).", "PBEsol permittivity and Born charges by perturbation theory in VASP, 3 runs (49 atoms): 2,052 to 3,291 s each on 32 vCPUs (AMD EPYC, Intel Xeon).", "r²SCAN+rVV10 forces on displaced atoms in VASP, 9 runs (49 atoms): 962 to 1,761 s each on 32 vCPUs (AMD EPYC, Intel Xeon).", "r²SCAN+rVV10 relaxation under constant forces in VASP (49 atoms): 2,758 s on 32 vCPUs (AMD EPYC).", "r²SCAN+rVV10 levels on a fine mesh in VASP (49 atoms): 1,117 s on 32 vCPUs (Intel Xeon).", "PBEsol relaxation under constant forces in VASP (49 atoms): 790 s on 32 vCPUs (AMD EPYC).", "PBEsol levels on a fine mesh in VASP, 3 runs (49 atoms): 897 to 1,261 s each on 32 vCPUs (AMD EPYC).", "LDA relaxation in VASP, 2 runs (49 atoms): 320 to 901 s each on 32 vCPUs (AMD EPYC).", "LDA forces on displaced atoms in VASP, 6 runs (49 atoms): 233 to 1,352 s each on 32 vCPUs (AMD EPYC, Intel Xeon).", "LDA permittivity and Born charges by perturbation theory in VASP (49 atoms): 3,360 s on 32 vCPUs (Intel Xeon).", "LDA relaxation under constant forces in VASP (49 atoms): 460 s on 32 vCPUs (Intel Xeon).", "LDA levels on a fine mesh in VASP (49 atoms): 778 s on 32 vCPUs (AMD EPYC).", "HSE06 single point in VASP, 2 runs (49 atoms): 1,160 to 2,070 s each on 32 vCPUs (AMD EPYC, Intel Xeon).", "dielectric-dependent hybrid single point in VASP (49 atoms): 1,768 s on 32 vCPUs (Intel Xeon)."]}